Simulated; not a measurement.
{"formula": "AgSbTe2", "space_group": "R-3m", "property": "plasma frequency and Fermi velocity", "method": {"name": "r²SCAN+rVV10", "program": "The DFT code and BoltzTraP2 26.3.1", "known_error": "In our tests on 28 metals, its plasma frequencies missed the measured ones by 13% in the median and were mostly too high, most of all in the magnets Fe and FeSn, at 1.7 and 2.6 times the measured."}, "notes": ["BoltzTraP2 interpolated the bands from 512 irreducible k-points. The sums over the Fermi surface are at 300 K, without spin–orbit coupling. The plasma frequency is Drude's, unscreened. All electrons are taken to have one mean free path λ, which isn't calculated. Correlations that make electrons heavier are left out.", "The remaining notes are on the crystal's structure and ground state.", "r²SCAN+rVV10 puts Cu's and Ag's filled d levels too high, so such a compound's gap is typically 0.6 to 1.1 eV too narrow, and can close."], "structure": {"cell": {"a": 4.314, "c": 20.698}, "sites": [["Ag", "3a", 0, 0, 0], ["Sb", "3b", 0, 0, 0.5], ["Te", "6c", 0, 0, 0.2542]], "relaxed_in": "r²SCAN+rVV10", "starting_structure": "a calculated one from the Materials Project"}, "values": {"plasma_frequency_eV": 2.79, "rms_fermi_velocity_1e5_m_per_s": 5.63, "resistivity_times_mean_free_path_1e-16_ohm_m2": 38.1, "lowest_plasma_frequency_eV": 2.78, "highest_plasma_frequency_eV": 2.79, "resistivity_times_mean_free_path_along_best_axis_1e-16_ohm_m2": 38.0, "resistivity_times_mean_free_path_along_worst_axis_1e-16_ohm_m2": 38.3}, "ground_state": {"method": "r²SCAN+rVV10", "program": "dft", "energy_above_hull_meV_per_atom": 11, "magnetic_order": "none"}, "notes_on_the_results": {"notes": ["The plasma frequency is 2.78 eV in the ab plane and 2.79 along c, with a root mean square of 2.79.", "The resistivity times λ is 38.0 × 10⁻¹⁶ Ω m² in the ab plane and 38.3 along c, with a harmonic mean of 38.1."]}, "run_times": {"this_property": ["r²SCAN+rVV10 single point with band energies, 2 runs (4 atoms, 500 k-points): 6 s (bands at 98 k-points) and 9 s (bands at 213 k-points) on 4 vCPUs (AMD EPYC).", "r²SCAN+rVV10 single point with band energies, 3 runs (4 atoms, 500 k-points): from 5 s (bands at 320 k-points) to 15 s (bands at 512 k-points) on 16 vCPUs, summing to 31 s.", "BoltzTraP2, band interpolation and Boltzmann transport, 3 runs (4 atoms, 2 bands): from 7 s (98 irreducible k-points) to 7 s (512 irreducible k-points) on 4 vCPUs (AMD EPYC), summing to 21 s.", "Together these used 11 vCPU-minutes."]}}